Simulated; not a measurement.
{"series": "The Σ3 (22-1)/(001)[1-10] asymmetric tilt boundary in rock salt crystals", "what_changes": "the crystal", "about": "These values are gathered from the members' own records, and the series may have further members that aren't given here. A pair of members is compared in the methods that have both. The methods disagree on it if two put it in opposite orders, each by more than any stated margin, and it's otherwise too close to tell if one is within that margin. Signs are counted likewise. A percentage is null where the mean size is within the margin. Agreement between methods doesn't show that they're right.", "quantities": [{"quantity": "the boundary's energy, in J/m²"}, {"quantity": "the work of separation, in J/m²"}, {"quantity": "the excess volume, in Å³/Å²", "methods_and_checks": [{"for": ["HfN", "TaC", "TiC", "TiN", "ZrN"], "about": "DFT at 0 K in the DFT code, on the lowest form that a search with potentials found, but for any that was set aside. r²SCAN relaxed it, and PBEsol and RPBE are single points, scaled to their own bulk volumes. The boundary has the crystal's own composition. The parted faces keep the boundary's repeat, with no larger reconstruction, and may keep part of the boundary. A larger repeat or a further search may find a weaker cut. Our energies of conducting compounds' boundaries have no lab check, as we found no usable measurement."}, {"for": ["MgO"], "about": "DFT at 0 K in the DFT code, on the lowest form that a search with potentials found, but for any that was set aside. r²SCAN relaxed it, and HSE06 and PBEsol are single points, scaled to their own bulk volumes. The boundary has the crystal's own composition. The parted faces keep the boundary's repeat, with no larger reconstruction, and may keep part of the boundary. A larger repeat or a further search may find a weaker cut. Too few measurements could be compared to pass or fail our energies of oxides' boundaries. The mean error of r²SCAN was 0.83 J/m² for 2 loosely measured polycrystals, MgO and Al₂O₃ (45% of their size). Two or three ordered boundaries stood for each."}], "members": [{"member": "HfN", "note": "Few or none of the search's random starts led straight to this form, so a lower one may well exist. On average its cut runs about 4 Å to one side of the boundary's plane, so one face may keep most or all of the boundary. ", "r²SCAN": 0.7}, {"member": "MgO", "r²SCAN": 0.91}, {"member": "TaC", "note": "On average its cut runs about 4 Å to one side of the boundary's plane, so one face may keep most or all of the boundary.", "r²SCAN": 0.11}, {"member": "TiC", "note": "On average its cut runs about 3 Å to one side of the boundary's plane, so one face may keep most or all of the boundary.", "r²SCAN": 0.29}, {"member": "TiN", "r²SCAN": 0.59}, {"member": "ZrN", "note": "Few or none of the search's random starts led straight to this form, so a lower one may well exist. ", "r²SCAN": 0.63}]}]}